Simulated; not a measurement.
{"formula": "SrCaNiGa", "space_group": "R3m", "property": "one free layer's structure and bands, and the energy to peel it off the crystal", "method": {"name": "r²SCAN+rVV10", "program": "dft", "known_error": "Layers with moments or a Hubbard U are all but untested against measurement, and in our tests of r²SCAN+rVV10 on others its exfoliation energies lay within the wide scatter of measurements for three crystals and 35% under the one measurement for a fourth, and of gapless layers only graphene has been compared, whose work function it put 0.3 eV too low."}, "notes": ["Energies are for each Å² that the layer has in the crystal.", "The layer is polar, so its work functions are for its lower face and then its upper one, by the heights in its structure.", "The layer's values leave out spin–orbit coupling.", "r²SCAN can give a metal moments that the real one lacks, so the layer's may be false, and so may the bands that it has with them.", "The layer was relaxed with about 14 Å of vacuum between its images, keeping its symmetry, and wasn't tested for distortions or unstable vibrations. Its cell is converged to about 0.3% by its stress, with any steps made between relaxations in fixed cells.", "The space group and the ground state are the bulk crystal's, as are the sizes of the errors in the later notes, though their warnings about the method hold for the layer too."], "caution": "Some of these results are doubtful; see the notes after them.", "structure": {"free_layer": {"layer_group_in_its_standard_setting": "p3m1", "cell": {"a": 4.242, "b": 4.242, "gamma": 120.0}, "columns": ["element", "x", "y", "height_Å", "moment_within_its_sphere_μB"], "atoms": [["Sr", 0.0, 0.0, -1.873, 0.01], ["Ca", 0.0, 0.0, 1.873, 0.0], ["Ni", 0.3333, 0.6667, 0.149, 0.18], ["Ga", 0.6667, 0.3333, 0.137, 0.02]], "relaxed_in": "r²SCAN+rVV10"}, "bulk_crystal": {"cell": {"a": 4.169, "c": 23.145}, "sites": [["Sr", "3a", 0, 0, 0], ["Ca", "3a", 0, 0, 0.1726], ["Ni", "3a", 0, 0, 0.4247], ["Ga", "3a", 0, 0, 0.7586]], "relaxed_in": "r²SCAN+rVV10", "starting_structure": "a calculated one from the Alexandria database"}}, "values": {"exfoliation_energy_meV_per_Å2": 45.2, "exfoliation_energy_meV_per_atom": 170, "layer_band_gap_eV": 0.0, "layer_states_at_fermi_level_per_eV_per_atom": 0.94, "layer_work_function_eV": [3.01, 2.76], "layer_step_in_vacuum_level_eV": 0.25, "layer_magnetic_order": "ferromagnetic", "layer_net_moment_μB_per_formula_unit": 0.36, "layer_thickness_between_outermost_nuclei_Å": 3.75, "layer_strain_when_freed_percent": 1.8, "layer_spacing_in_the_crystal_Å": 7.71, "shortest_contact_between_layers_Å": 4.43}, "ground_state": {"method": "r²SCAN+rVV10", "program": "dft", "energy_above_hull_meV_per_atom": 62, "magnetic_order": "none"}, "notes_on_the_results": {"notes": ["Those differ slightly, which adds to the error of any difference between the runs, and can by itself fail a check.", "Unlike the crystal, the free layer has moments, from a start with parallel spins, which alone was tried.", "The shortest contact between the crystal's layers is Sr–Ca, which may be partly a chemical bond, unlike those in the van der Waals crystals of our tests."]}, "run_times": {"this_property": ["r²SCAN+rVV10 single point, 3 runs (4 atoms, 1,521 k-points): 44 to 52 s each on 4 vCPUs (AMD EPYC), summing to 2.4 min.", "r²SCAN+rVV10 single point (4 atoms, 1,521 k-points): 24 s on 16 vCPUs (AMD EPYC).", "r²SCAN+rVV10 single point, 3 runs (4 atoms, 169 k-points, cell with vacuum): from 24 s to 1.8 min (spin-polarised) on 4 vCPUs (AMD EPYC), summing to 3.5 min.", "r²SCAN+rVV10 relaxation in a fixed cell, 3 runs (4 atoms, 169 k-points, spin-polarised, cell with vacuum, 4 steps): 60 to 77 s each on 16 vCPUs (AMD EPYC), summing to 3.5 min.", "r²SCAN+rVV10 single point with band energies (4 atoms, 169 k-points, bands at 115 k-points, spin-polarised, cell with vacuum): 39 s on 16 vCPUs (AMD EPYC).", "Together these used 96 vCPU-minutes."]}}